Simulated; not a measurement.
{"formula": "CsBrF4", "space_group": "Immm", "property": "refractive index and optical absorption", "method": {"name": "r²SCAN by independent particles, moved to HSE06's gap, without excitons, local fields, phonons or spin–orbit coupling", "program": "dft", "known_error": "In our tests on 54 crystals with direct gaps over 1.2 eV, it missed the refractive index measured below the gap by 3% on average, while Abbe numbers were about a quarter too high, and absorption near the edge was often only half the measured."}, "notes": ["Local fields, which are strong in a molecule or a molecular ion, would lower the index most along its bonds, and can halve the birefringence.", "The onsets rest on HSE06's gap, which is too narrow in such halides, and leave out excitons, which lower a real edge and so take back part of that error. In our tests on five, that gap lay from 1.5 eV under the measured edge of absorption to 0.3 above it.", "Coordinates of k are in the reciprocal axes of the conventional cell.", "The remaining notes are on the crystal's structure and ground state.", "The gap of a halide in r²SCAN is typically 25 to 35% too narrow, by our tests."], "values": {"refractive_index_at_long_wavelengths": 1.64, "electronic_permittivity": 2.71, "refractive_index_at_589_nm": 1.67, "refractive_index_at_589_nm_by_polarisation": {"along a": 1.44, "along b": 1.77, "along c": 1.78}, "birefringence_at_long_wavelengths": 0.319, "birefringence_at_589_nm": 0.345, "abbe_number": 37, "onset_of_direct_absorption_at_1_per_μm_eV": 5.57, "onset_above_band_gap_eV": 0.4, "onset_of_direct_absorption_at_10_per_μm_eV": 6.68, "direct_absorption_at_589_nm_per_μm": 0, "efficiency_of_an_ideal_solar_cell_0.5_μm_thick_by_direct_absorption_percent": 0.0}, "structure": {"cell": {"a": 5.538, "b": 6.924, "c": 12.302}, "sites": [["Cs", "4i", 0, 0, 0.2164], ["Br", "2b", 0, 0.5, 0.5], ["Br", "2d", 0.5, 0, 0.5], ["F", "4g", 0, 0.2247, 0], ["F", "4j", 0.5, 0, 0.3436], ["F", "8l", 0, 0.308, 0.3881]], "relaxed_in": "r²SCAN", "starting_structure": "a calculated one from the Materials Project"}, "ground_state": {"method": "r²SCAN", "program": "dft", "energy_above_hull_meV_per_atom": 0, "magnetic_order": "none"}, "notes_on_the_results": {"notes": ["Every transition is moved up by 1.31 eV, which makes the least direct gap 5.17 eV, as in HSE06. That is also its band gap.", "The transition across r²SCAN's least direct gap, at the zone-boundary point k = (0, 0, 1), is forbidden or nearly so: its Kane energy 2|p|²/m is under 0.01 eV. The first transition at that point whose mean Kane energy is 1 eV or more lies 1.56 eV higher.", "Direct absorption that is under 1 per μm, but can still matter in a thick piece, begins at the least direct gap of 5.17 eV.", "Some polarisation reaches 1 per μm at 5.55 eV, and at 5.66 eV all of them do, a spread of 0.11 eV. By axis, it is first reached at 5.55 eV along a, 5.63 eV along b and 5.61 eV along c.", "Up to 12 eV, the mean ε₂, smoothed, has peaks of 0.25 at 5.9 eV, 10 at 6.9 eV, 7.9 at 9.0 eV and 0.47 at 11.3 eV."]}, "run_times": {"this_property": ["HSE06 single point with band energies (12 atoms, 32 k-points, bands at 3 k-points): 15 s on 16 vCPUs (AMD EPYC).", "r²SCAN single point with independent-particle optics, 2 runs (12 atoms, 75 k-points): 10 s (1 k-point for the optics, 25 empty bands) and 5.5 min (46 empty bands) on 4 vCPUs (AMD EPYC).", "Together these used 27 vCPU-minutes."]}}